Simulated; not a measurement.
{"formula": "TiAu6In2", "space_group": "C2/m", "property": "band gap", "method": {"name": "HSE06, without phonons or spin–orbit coupling", "program": "dft", "known_error": "In our tests HSE06 closed several narrow gaps, of up to 0.3 eV, and an optical one of 0.75 eV. A zero can also be false where the real crystal has a lower symmetry."}, "caution": "The crystal's structure or ground state is in some doubt; see the notes after the results.", "structure": {"cell": {"a": 4.982, "b": 15.602, "c": 4.928, "beta": 119.87}, "sites": [["Ti", "2a", 0, 0, 0], ["Au", "4i", 0.3326, 0, 0.6663], ["Au", "8j", 0.1747, 0.3386, 0.8369], ["In", "4h", 0, 0.1637, 0.5]], "relaxed_in": "r²SCAN", "starting_structure": "a calculated one from the Alexandria database"}, "values": {"band_gap_eV": 0.0, "band_gap_with_spin_orbit_eV": null}, "ground_state": {"method": "r²SCAN", "program": "dft", "energy_above_hull_meV_per_atom": 74, "band_gap_eV": 0.0, "band_gap_with_spin_orbit_eV": 0.0, "magnetic_order": "none"}, "notes_on_the_results": {"notes": ["HSE06 with spin–orbit coupling wasn't run, since so plain a metal would have no gap with it either.", "The remaining notes are on the crystal's structure and ground state.", "In the search of magnetic orders, one start in a larger cell ended lower, in a structure of lower symmetry."]}, "run_times": {"this_property": ["HSE06 single point with band energies (9 atoms, 96 k-points, bands at 5 k-points): 56 s on 16 vCPUs (Intel Xeon)."]}}